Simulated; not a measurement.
{"formula": "Sr2MnGaTe5", "space_group": "Cmc2_1", "property": "magnetic moments under pressure", "method": {"name": "r²SCAN+rVV10, from cells of slightly less and more volume with the shape and atoms relaxed, at 0 K", "program": "dft", "known_error": "In our tests of r²SCAN on three strongly magnetic metals, the net moment's fall with pressure was within 12% of the measured one in two of them, but three times too small in YFe₂, and in 29 crystals whose d ln m/d ln V was 1 or more, another meta-GGA found no magnetic order in half, and typically differed by a factor of two in the rest."}, "notes": ["The values leave out spin–orbit coupling.", "The remaining notes are on the crystal's structure and ground state.", "r²SCAN+rVV10 can give a metal moments that are too large, or that the real one lacks, and can choose the wrong order."], "caution": "The crystal's structure or ground state is in some doubt; see the notes after the results.", "structure": {"cell": {"a": 4.248, "b": 20.368, "c": 13.264}, "sites": [["Sr", "4a", 0, 0.1109, 0], ["Sr", "4a", 0, 0.1178, 0.3648], ["Mn", "4a", 0, 0.2279, 0.631], ["Ga", "4a", 0, 0.4301, 0.2139], ["Te", "4a", 0, 0.0459, 0.6024], ["Te", "4a", 0, 0.2772, 0.9928], ["Te", "4a", 0, 0.3032, 0.2614], ["Te", "4a", 0, 0.3593, 0.678], ["Te", "4a", 0, 0.4894, 0.385]], "relaxed_in": "r²SCAN+rVV10", "starting_structure": "a calculated one from the Alexandria database"}, "values": {"log_moment_slope_with_log_volume": 0.33, "hydrostatic_bulk_modulus_GPa": 28.2}, "ground_state": {"method": "r²SCAN+rVV10", "program": "dft", "energy_above_hull_meV_per_atom": 70, "magnetic_order": "ferromagnetic", "kind_of_order_is_decided_in_this_method": false}, "notes_on_the_results": {"notes": ["With 2% less and more volume (steps of 0.02 in ln V), and the shape and atoms relaxed, in the same magnetic order, the pressure changes by +0.58 and −0.54 GPa, which is a bulk modulus of 28.2 GPa. Each 1% of volume changes a by 0.20%, b by 0.37% and c by 0.43%.", "The integral of the spin density's size, which is 0.57 μB per atom, changes by −0.67% when squeezed and by +0.66% when stretched, so d ln m/d ln V is 0.33. The net moment changes by −0.002 and +0.001 μB per formula unit.", "The remaining notes are on the crystal's structure and ground state.", "The magnetic order is undecided, since the lowest states are too close to rank with confidence."]}, "run_times": {"this_property": ["r²SCAN+rVV10 relaxation in a fixed cell, 8 runs (18 atoms, 160 k-points, spin-polarised): from 46 s (1 step) to 6.7 min (6 steps) on 16 vCPUs, summing to 33 min."]}}